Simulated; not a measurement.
{"formula": "La6NiTe2", "space_group": "P-62m", "property": "plasma frequency and Fermi velocity", "method": {"name": "r²SCAN+rVV10", "program": "The DFT code and BoltzTraP2 26.3.1", "known_error": "In our tests on 28 metals, its plasma frequencies missed the measured ones by 13% in the median and were mostly too high, most of all in the magnets Fe and FeSn, at 1.7 and 2.6 times the measured."}, "notes": ["BoltzTraP2 interpolated the bands from 920 irreducible k-points. The sums over the Fermi surface are at 300 K, without spin–orbit coupling, averaged over magnetic domains. The plasma frequency is Drude's, unscreened. All electrons are taken to have one mean free path λ, which isn't calculated. Correlations that make electrons heavier are left out.", "These are the figures of the magnetic order that is given, and can change much with that order."], "caution": "The crystal's structure or ground state is in some doubt; see the notes after the results.", "structure": {"cell": {"a": 8.797, "c": 4.06}, "sites": [["La", "3f", 0.4205, 0, 0], ["La", "3g", 0.7631, 0, 0.5], ["Ni", "1a", 0, 0, 0], ["Te", "2d", "1/3", "2/3", 0.5]], "relaxed_in": "r²SCAN+rVV10", "starting_structure": "a calculated one from the Alexandria database"}, "values": {"plasma_frequency_eV": 1.97, "rms_fermi_velocity_1e5_m_per_s": 2.13, "resistivity_times_mean_free_path_1e-16_ohm_m2": 29.7, "lowest_plasma_frequency_eV": 1.61, "highest_plasma_frequency_eV": 2.54, "resistivity_times_mean_free_path_along_best_axis_1e-16_ohm_m2": 20.5, "resistivity_times_mean_free_path_along_worst_axis_1e-16_ohm_m2": 38.2, "spin_polarisation_of_current_percent": 9}, "ground_state": {"method": "r²SCAN+rVV10", "program": "dft", "energy_above_hull_meV_per_atom": 16, "magnetic_order": "ferromagnetic"}, "notes_on_the_results": {"notes": ["The plasma frequency is 1.61 eV in the ab plane and 2.54 along c, with a root mean square of 1.97.", "The resistivity times λ is 38.2 × 10⁻¹⁶ Ω m² in the ab plane and 20.5 along c, with a harmonic mean of 29.7.", "The mean plasma frequency is 1.46 eV for the majority spin and 1.33 eV for the minority spin, which add in squares. In these sums the two spins have 0.49 and 0.50 states per eV and atom, with root-mean-square velocities of 2.23 and 2.02 × 10⁵ m/s. With one relaxation time, the current's spin polarisation is 9%, in favour of the majority spin.", "The remaining notes are on the crystal's structure and ground state.", "DFT often gives a metal weak moments that the real one lacks, so this one's may not be real.", "In its magnetic order, a distortion shifts atoms by up to 0.03 Å, which is averaged out in the structure that is given."]}, "run_times": {"this_property": ["r²SCAN+rVV10 single point with band energies, 8 runs (9 atoms, 432 k-points, spin-polarised): from 73 s (bands at 56 k-points) to 2.6 min (bands at 460 k-points) on 16 vCPUs (AMD EPYC), summing to 17 min.", "BoltzTraP2, band interpolation and Boltzmann transport, 4 runs (9 atoms, 14 bands): from 5 s (56 irreducible k-points) to 11 s (920 irreducible k-points) on 4 vCPUs (AMD EPYC), summing to 28 s.", "Together these used 4.6 vCPU-hours."]}}